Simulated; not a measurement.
{"material": "amorphous Si₄₆B₃₁Ti₁₄Al₉ oxide", "family": "silicate glasses and oxynitrides", "design": {"base": "Si", "second": "Al", "second_percent": 9, "third": "B", "third_percent": 31, "fourth": "Ti", "fourth_percent": 14, "nitrogen": 0}, "nominal_atomic_percent": {"Al": 3.21, "B": 11.07, "O": 64.29, "Si": 16.43, "Ti": 5.0}, "method": "One cell of this glass, which learned potentials quenched from the melt and DFT then relaxed. One cell's values scatter about the glass's. Springs kept the hot anions from pairing. So fast a quench leaves more disorder than a real glass has, and the composition may really crystallise or unmix. VASP then calculated the cells in r²SCAN+rVV10 at one k-point, without spin. A cell counts as relaxed if no force is over 0.15 eV/Å. A learned potential proposes how the ions follow a strain or a field, and directions in which it slides are pinned. That can leave one cell's modulus a fifth too high. The moduli are Voigt's averages, an upper bound. Neighbours are counted within 1.32 times the cation's usual distance to its three nearest anions, and their means are over the cations. The mean bond length averages each kind of bond's median. The formation energy is from the elements' crystals and molecules, whose runs had their own cutoff and k-meshes, with no correction. The electrons' responses are plain r²SCAN's. The spectrum is of independent electrons on a finer mesh, with the empty bands raised by HSE06's shift. Tauc's line is fitted where α is 30,000 to 200,000 per cm, and no gap is given where it ends well below the cells' lowest transitions. The index is at 633 nm, from ε∞ in a finite field, with that spectrum's dispersion.", "check_against_measurements": {"summary": "Against measurements on dense films and bulk glasses of oxides and oxynitrides, this method's mean error, and its root-mean-square error in a change, were: density 1% low and 5% (45 cases); Young's modulus 18% low and 21% (29 cases); index 1% high and 3% (34 cases); dielectric constant κ 3% low and 37% (76 cases); Tauc gap 13% low and 23% (31 cases, and 1 with no value). Over amorphous materials of all sorts, they were 1% high and 2% for 50 bond lengths, and 1% high and 13% for 53 coordination numbers. No formation energy or thermal conductivity was compared.", "properties": {"density": {"bar": "met", "least_change_taken_as_resolved": "12%"}, "Young's modulus": {"bar": "missed, with an error in a change of 21% (23% among films), against a bar of 11% and 64% for predicting no change", "least_change_taken_as_resolved": "26%"}, "refractive index": {"bar": "missed, with an error in a change of 4.1% among films, against a bar of 3.5% and 19% for predicting no change", "least_change_taken_as_resolved": "7%"}, "dielectric constant κ": {"bar": "missed, with an error in a change of 37% (45% among films), against a bar of 15% and 90% for predicting no change", "least_change_taken_as_resolved": "57%"}, "Tauc gap": {"bar": "missed, with an error in a change of 23%, against a bar of 9% and 39% for predicting no change", "least_change_taken_as_resolved": "26%"}, "mean bond length": {"bar": "missed, with an error in a change of 2.7% among films, against a bar of 2% and 22% for predicting no change", "least_change_taken_as_resolved": "4%"}, "mean coordination number": {"bar": "missed, with an error in a change of 13% (15% among films), against a bar of 10% and 69% for predicting no change", "least_change_taken_as_resolved": "17%"}}}, "atoms_in_the_cell": {"Al": 3, "B": 11, "O": 63, "Si": 16, "Ti": 5}, "density_g_per_cm3": 2.398, "youngs_modulus_gpa": 59.126, "mean_coordination": 3.829, "mean_bond_length_angstrom": 1.61, "formation_energy_ev_per_atom": -2.89, "static_dielectric_constant": 5.321, "refractive_index": 1.597, "tauc_gap_ev": 4.73, "bulk_modulus_gpa": 35.785, "shear_modulus_gpa": 24.141, "electronic_dielectric_constant": 2.498, "hse06_gap_between_levels_at_gamma_ev": 4.051, "failures": [], "structure_from_the_learned_potential": {"cubic_cell_side_angstrom": 10.933, "positions_angstrom": {"Al": [[4.101, 9.267, 10.154], [8.222, 2.957, 0.87], [9.399, 0.151, 5.765]], "B": [[2.629, 2.495, 3.46], [6.189, 7.449, 9.647], [10.843, 3.565, 0.014], [8.767, 7.068, 2.659], [8.497, 10.255, 8.536], [2.565, 1.634, 7.816], [5.718, 10.722, 1.654], [2.297, 8.62, 8.22], [0.444, 5.798, 6.33], [0.658, 7.702, 9.905], [4.835, 1.54, 3.039]], "O": [[6.44, 4.51, 7.637], [4.672, 0.505, 2.19], [6.747, 0.475, 1.062], [4.931, 4.686, 1.442], [6.971, 3.797, 0.064], [8.107, 2.767, 2.587], [6.061, 4.177, 4.332], [1.659, 7.665, 9.056], [7.821, 7.276, 5.508], [10.539, 6.761, 9.824], [4.716, 10.869, 10.349], [3.415, 5.497, 3.899], [0.335, 8.595, 10.912], [3.473, 9.11, 8.54], [5.618, 6.906, 2.963], [0.06, 10.928, 6.304], [1.499, 5.366, 5.559], [6.133, 9.006, 4.427], [7.604, 10.899, 9.416], [8.451, 0.045, 7.342], [3.976, 2.617, 3.123], [8.419, 2.882, 8.135], [9.17, 1.584, 4.829], [10.351, 6.467, 5.735], [5.854, 1.535, 3.94], [2.52, 0.53, 7.032], [1.735, 7.569, 4.38], [8.898, 5.359, 8.495], [8.678, 9.738, 5.017], [4.832, 4.795, 9.721], [1.907, 1.674, 2.64], [3.741, 8.755, 3.312], [8.18, 8.184, 3.047], [3.06, 1.588, 9.076], [9.78, 4.04, 0.819], [6.857, 2.119, 6.173], [2.839, 9.084, 0.393], [2.134, 2.856, 7.34], [4.638, 2.502, 0.026], [5.828, 6.829, 8.473], [8.696, 9.692, 0.51], [7.546, 7.396, 10.074], [2.16, 3.139, 4.53], [0.959, 0.118, 0.684], [5.662, 1.739, 8.665], [10.274, 3.681, 3.549], [5.368, 8.131, 10.411], [9.346, 6.748, 1.492], [0.751, 2.659, 0.516], [0.949, 5.651, 2.801], [4.439, 2.84, 5.88], [0.482, 5.47, 7.63], [8.937, 5.966, 3.616], [10.287, 1.309, 2.436], [3.94, 5.191, 7.206], [5.818, 9.379, 1.852], [9.2, 9.174, 8.889], [8.473, 4.689, 6.026], [2.086, 10.151, 4.8], [1.238, 9.197, 2.461], [8.836, 1.535, 0.071], [1.585, 8.966, 7.109], [0.089, 4.137, 9.737]], "Si": [[1.911, 6.015, 4.076], [8.845, 6.07, 5.307], [1.543, 10.397, 6.316], [1.422, 9.52, 0.888], [4.501, 1.397, 9.783], [9.388, 2.256, 3.422], [7.692, 8.625, 4.568], [5.833, 2.72, 5.062], [5.369, 3.945, 0.055], [8.001, 0.175, 0.102], [10.444, 5.39, 8.906], [8.02, 4.348, 7.571], [2.213, 8.969, 3.731], [5.172, 5.353, 8.232], [5.301, 8.498, 3.109], [0.727, 1.424, 1.599]], "Ti": [[5.059, 5.181, 3.145], [2.994, 3.852, 6.144], [10.238, 5.041, 2.432], [7.224, 1.552, 7.827], [9.048, 8.174, 10.542]]}}, "structure_relaxed_by_dft": {"cubic_cell_side_angstrom": 10.951, "positions_angstrom": {"Al": [[4.105, 9.274, 10.187], [8.239, 2.96, 0.882], [9.41, 0.164, 5.782]], "B": [[2.63, 2.507, 3.476], [6.17, 7.44, 9.686], [10.854, 3.57, 0.024], [8.782, 7.094, 2.646], [8.529, 10.27, 8.561], [2.582, 1.628, 7.834], [5.723, 10.74, 1.641], [2.312, 8.657, 8.227], [0.448, 5.802, 6.338], [0.647, 7.731, 9.914], [4.841, 1.549, 3.034]], "O": [[6.448, 4.524, 7.627], [4.684, 0.516, 2.181], [6.767, 0.476, 1.065], [4.967, 4.673, 1.44], [6.991, 3.781, 0.051], [8.123, 2.786, 2.602], [6.072, 4.192, 4.336], [1.646, 7.715, 9.062], [7.852, 7.304, 5.513], [10.554, 6.779, 9.828], [4.756, 10.862, 10.383], [3.421, 5.504, 3.871], [0.328, 8.611, 10.934], [3.494, 9.129, 8.564], [5.645, 6.907, 2.95], [0.071, 10.945, 6.267], [1.518, 5.379, 5.573], [6.133, 9.006, 4.418], [7.642, 10.923, 9.444], [8.497, 0.054, 7.371], [3.98, 2.631, 3.135], [8.421, 2.886, 8.127], [9.178, 1.609, 4.865], [10.376, 6.462, 5.727], [5.861, 1.546, 3.939], [2.521, 0.547, 7.019], [1.752, 7.58, 4.396], [8.907, 5.365, 8.502], [8.655, 9.794, 5.024], [4.844, 4.77, 9.721], [1.908, 1.681, 2.657], [3.744, 8.746, 3.281], [8.208, 8.21, 3.059], [3.094, 1.543, 9.088], [9.789, 4.047, 0.835], [6.856, 2.12, 6.18], [2.828, 9.136, 0.389], [2.151, 2.867, 7.388], [4.656, 2.486, 0.03], [5.828, 6.825, 8.5], [8.72, 9.707, 0.515], [7.533, 7.418, 10.116], [2.164, 3.159, 4.547], [0.933, 0.121, 0.708], [5.691, 1.74, 8.695], [10.291, 3.696, 3.577], [5.319, 8.085, 10.453], [9.351, 6.776, 1.474], [0.745, 2.669, 0.536], [0.942, 5.663, 2.82], [4.436, 2.85, 5.881], [0.476, 5.475, 7.642], [8.949, 5.981, 3.608], [10.304, 1.324, 2.471], [3.942, 5.193, 7.206], [5.816, 9.393, 1.84], [9.21, 9.172, 8.916], [8.481, 4.703, 6.02], [2.126, 10.163, 4.794], [1.234, 9.2, 2.469], [8.87, 1.538, 0.097], [1.607, 9.004, 7.11], [0.07, 4.15, 9.765]], "Si": [[1.922, 6.024, 4.086], [8.863, 6.085, 5.3], [1.559, 10.424, 6.299], [1.404, 9.542, 0.896], [4.531, 1.373, 9.809], [9.398, 2.273, 3.452], [7.701, 8.652, 4.572], [5.835, 2.732, 5.066], [5.388, 3.931, 0.046], [8.027, 0.178, 0.113], [10.454, 5.399, 8.918], [8.029, 4.36, 7.566], [2.226, 8.974, 3.729], [5.176, 5.352, 8.237], [5.309, 8.5, 3.096], [0.72, 1.434, 1.621]], "Ti": [[5.071, 5.19, 3.141], [2.99, 3.856, 6.176], [10.254, 5.041, 2.446], [7.24, 1.549, 7.83], [9.043, 8.18, 10.571]]}}, "run_times": ["melt and quench on the learned potential PET-MAD-S 1.6 (with VASP's single points, to correct its pressure), 6 runs (98 to 101 atoms): 6,265 to 8,090 s each on 4 vCPUs (AMD EPYC).", "r²SCAN+rVV10 relaxation in VASP, 6 runs (98 to 101 atoms): 427 to 2,849 s each on 16 vCPUs (AMD EPYC).", "r²SCAN response to a field in VASP, 4 runs (98 to 101 atoms): 1,541 to 2,054 s each on 16 vCPUs (AMD EPYC).", "r²SCAN response to a field in VASP (again, by damped steps, as the Born charges had missed their sum rule), 3 runs (98 to 101 atoms): 1,457 to 3,091 s each on 16 vCPUs (AMD EPYC).", "r²SCAN+rVV10 force constants in VASP, 4 runs (98 to 101 atoms): 548 to 911 s each on 16 vCPUs (AMD EPYC).", "r²SCAN+rVV10 elastic constants in VASP, 5 runs (98 to 101 atoms): 1,032 to 1,222 s each on 16 vCPUs (AMD EPYC).", "HSE06 levels in VASP, 4 runs (98 to 101 atoms): 158 to 163 s each on 16 vCPUs (AMD EPYC).", "r²SCAN optical spectrum in VASP, 4 runs (98 to 101 atoms): 334 to 849 s each on 16 vCPUs (AMD EPYC, Intel Xeon).", "r²SCAN+rVV10 elastic constants in VASP, with no result: 1,262 s on 16 vCPUs (AMD EPYC)."]}